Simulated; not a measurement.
{"formula": "Pb2PdCl6", "space_group": "P2_1/c", "property": "Seebeck coefficient against doping and temperature", "of": {"carriers": "holes"}, "method": {"name": "Boltzmann equation at a constant relaxation time, on HSE06's bands with spin–orbit coupling, as our own script fitted them to its levels and r²SCAN's", "program": "The DFT code and BoltzTraP2 26.3.1", "known_error": "In our only tests with gaps over 1 eV in r²SCAN, on three oxides and TiCoSb, whose gaps reach 2.2 eV, it fell short of all 14 measured coefficients, typically by a third. Our checks add no k-points between the lines that a note describes, so a value can occasionally be off by several times what they show, above all where many bands cross near an edge, as in a supercell."}, "notes": ["Each mass is that of one parabolic band with as many holes and the same conductivity or Seebeck coefficient.", "The values without an axis are for grains of all orientations side by side. In so low a symmetry the axes are the conductivity's principal ones, which are found anew at each doping and temperature.", "While one sign of carrier conducts, the coefficient depends on how the relaxation time changes with energy, and not on its length. The second set of values has scattering in proportion to the density of states, which in doped crystals missed measurements by more, nearly always falling short, and sometimes had the wrong sign.", "The highest power factor is sought among the dopings of 10¹⁷ to 10²¹ per cm³ that give the coefficient the carriers' own sign, and leave the Fermi level within 0.5 eV of the gap.", "Doping only moves the Fermi level in the static crystal's bands, which is crude at 10²¹ per cm³. Phonon drag and polarons are left out, and whether the crystal can be so doped or so heated isn't calculated.", "The remaining notes are on the crystal's structure and ground state.", "In our tests on compounds of Rh, Ir, Pd, Pt or Au with oxygen or a halogen, the gap in r²SCAN+rVV10 was typically 30 to 50% narrower than HSE06's, which may itself be too wide."], "structure": {"cell": {"a": 8.964, "b": 6.192, "c": 8.146, "beta": 90.85}, "sites": [["Pb", "4e", 0.2785, 0.0508, 0.6208], ["Pd", "2a", 0, 0, 0], ["Cl", "4e", 0.0487, 0.1923, 0.3483], ["Cl", "4e", 0.2457, 0.6106, 0.4717], ["Cl", "4e", 0.4385, 0.1369, 0.3282]], "relaxed_in": "r²SCAN+rVV10", "starting_structure": "a calculated one from the Materials Project"}, "values": {"net_doping_per_cm3": [1e+18, 1e+19, 1e+20, 1e+21], "seebeck_coefficient_microvolt_per_K": {"300 K": [650, 452, 256, 84], "600 K": [722, 524, 326, 136], "900 K": [757, 558, 360, 163]}, "seebeck_coefficient_with_scattering_by_density_of_states_microvolt_per_K": {"300 K": [618, 420, 226, 53], "600 K": [691, 493, 296, 106], "900 K": [731, 532, 334, 140]}, "seebeck_coefficient_by_axis_microvolt_per_K": {"best conducting": {"300 K": [642, 443, 248, 79], "600 K": [715, 517, 320, 130], "900 K": [751, 553, 355, 159]}, "second": {"300 K": [680, 482, 284, 100], "600 K": [743, 545, 347, 150], "900 K": [769, 571, 372, 171]}, "third": {"300 K": [628, 430, 230, 46], "600 K": [690, 492, 294, 106], "900 K": [737, 539, 341, 154]}}, "conductivity_over_relaxation_time_1e18_per_ohm_m_s": {"300 K": [0.0089, 0.089, 0.86, 6.9], "600 K": [0.0067, 0.067, 0.66, 5.6], "900 K": [0.0053, 0.053, 0.52, 4.6]}, "conductivity_over_relaxation_time_by_axis_1e18_per_ohm_m_s": {"best conducting": {"300 K": [0.018, 0.18, 1.8, 13], "600 K": [0.013, 0.13, 1.3, 10], "900 K": [0.0099, 0.099, 0.97, 8.4]}, "second": {"300 K": [0.0066, 0.066, 0.66, 6.6], "600 K": [0.0061, 0.061, 0.61, 5.7], "900 K": [0.0052, 0.052, 0.52, 4.7]}, "third": {"300 K": [0.0018, 0.018, 0.17, 0.87], "600 K": [0.0011, 0.011, 0.1, 0.69], "900 K": [0.00073, 0.0073, 0.071, 0.56]}}, "fermi_level_below_the_valence_band_top_eV": {"300 K": [-0.14, -0.08, -0.02, 0.08], "600 K": [-0.33, -0.21, -0.09, 0.05], "900 K": [-0.54, -0.36, -0.18, 0.02]}, "conductivity_mass_in_electron_masses": {"300 K": [3.2, 3.2, 3.3, 4.1], "600 K": [4.2, 4.2, 4.3, 5.0], "900 K": [5.3, 5.3, 5.4, 6.2]}, "seebeck_mass_in_electron_masses": {"300 K": [3.4, 3.4, 3.3, 2.9], "600 K": [2.9, 2.9, 2.9, 2.6], "900 K": [2.6, 2.6, 2.5, 2.3]}, "highest_power_factor_over_relaxation_time_1e10_W_per_m_K2_s": {"300 K": 6.8, "600 K": 11, "900 K": 12}, "doping_at_that_power_factor_per_cm3": {"300 K": 3e+20, "600 K": 6e+20, "900 K": 7e+20}, "seebeck_coefficient_at_that_power_factor_microvolt_per_K": {"300 K": 169, "600 K": 182, "900 K": 189}, "gap_of_these_bands_eV": 2.83}, "ground_state": {"method": "r²SCAN+rVV10", "program": "dft", "energy_above_hull_meV_per_atom": 4, "magnetic_order": "none"}, "notes_on_the_results": {"notes": ["The bands are r²SCAN's, corrected by a fit to HSE06's own levels at 36 k-points. Near the edges the fit misses a point that is left out of it by about 8 meV, on average.", "The bands have a gap of 2.83 eV, against a gap of 1.56 eV in r²SCAN with spin–orbit coupling.", "Within 0.3 eV of their top, the valence bands have maxima at the zone-boundary point k = (0.5, 0, 0) (one valley), at the zone-boundary point k = (0.5, 0.5, −0.5) (one valley, 0.13 eV lower), at the zone-boundary point k = (0, 0.5, 0.5) (one valley, 0.15 eV lower) and at Γ (one valley, 0.28 eV lower). Here k is in the reciprocal axes of the conventional cell. Valleys with a barrier of under 15 meV between them count as one. Where two bands cross, the interpolation can make the crossing look like a valley.", "The sums count the calculated bands' states within 1.2 eV of the band edges, with BoltzTraP2's limit on the Fermi function's argument (fd._FD_XMAX) set to 60. For the second set, our script finds the mean squared velocity at each energy in bins of 0.005 meV, on up to eight randomly shifted k-meshes.", "BoltzTraP2 interpolated the bands from 346 k-points that symmetry leaves distinct, and misses further points near the edges by about 1 meV. The crystal's lattice planes lie up to 9.0 Å apart, so each k-point near a band edge was put on a line of 12 across the zone, at right angles to those planes. As a check, the sums were repeated with lines of half as many, and with a Fourier series that is smoother from one line to the next, each time with other random shifts. That changes the given tables of Seebeck coefficients and conductivities by 3% or less, with a coefficient's size taken as at least 86 μV/K and at most 500."]}, "run_times": {"this_property": ["r²SCAN single point (18 atoms, 24 k-points): 14 s on 4 vCPUs (AMD EPYC).", "r²SCAN single point (18 atoms, 90 k-points): 10 s on 16 vCPUs (AMD EPYC).", "r²SCAN single point with band energies, 2 runs (18 atoms, 24 k-points): 13 s (bands at 45 k-points) and 15 s (bands at 74 k-points) on 16 vCPUs (AMD EPYC).", "r²SCAN+SOC single point with band energies, 5 runs (18 atoms, 24 k-points): from 13 s (bands at 8 k-points) to 3.6 min (bands at 85 k-points) on 16 vCPUs, summing to 8.0 min.", "Gaussian-process model of a hybrid's correction to the bands, 3 runs: 1 s each on 4 vCPUs (AMD EPYC), summing to 3 s.", "HSE06+SOC single point with band energies, 4 runs (18 atoms, 12 k-points, light settings): from 67 s (bands at 9 k-points) to 2.7 min (bands at 6 k-points) on 32 vCPUs, summing to 8.3 min.", "r²SCAN+SOC single point with band energies, 3 runs (18 atoms, 24 k-points): from 2.6 min (bands at 79 k-points) to 3.3 min (bands at 78 k-points) on 16 vCPUs (Intel Xeon), summing to 8.7 min.", "BoltzTraP2, band interpolation and Boltzmann transport, 3 runs (18 atoms, 13 bands): from 10 s (178 irreducible k-points) to 14 s (346 irreducible k-points) on 4 vCPUs (AMD EPYC), summing to 36 s.", "BoltzTraP2, band interpolation and search for valleys (18 atoms, 13 bands, 117 irreducible k-points): 1 s on 4 vCPUs (AMD EPYC).", "Together these used 9.1 vCPU-hours."]}}